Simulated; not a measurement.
{"formula": "Ba2AgSi3", "space_group": "Fmmm", "property": "Bader charges", "method": {"name": "r²SCAN, with Bader's analysis of the density", "program": "our DFT code", "known_error": "In our tests on over 100 crystals, our DFT code's and VASP's mean charges of an element differed by 0.01 e in the median, and by about 0.3 e at most, in perchlorates, where our DFT code's match a calculation with all the electrons."}, "notes": ["A Bader charge is not an oxidation state: in a salt it's usually smaller, and in an alloy it also counts how the atoms share the space.", "Our own script averages the atoms' charges, and gives any maximum of the density on a bond between two like atoms of a non-metal or metalloid to those atoms.", "Electrons between the atoms, as in an electride, count as an atom's unless the density has a maximum there."], "structure": {"cell": {"a": 8.626, "b": 9.969, "c": 14.893}, "sites": [["Ba", "8f", 0.25, 0.25, 0.25], ["Ba", "8h", 0, 0.2478, 0], ["Ag", "8i", 0, 0, 0.3334], ["Si", "8i", 0, 0, 0.1593], ["Si", "16n", 0.2408, 0, 0.08]], "relaxed_in": "r²SCAN", "starting_structure": "a calculated one from the Alexandria database"}, "values": {"mean_charges_e": {"Ba": 1.25, "Ag": -0.52, "Si": -0.66}, "mean_basin_volumes_Å3": {"Ba": 27.9, "Ag": 26.1, "Si": 26.0}}, "ground_state": {"method": "r²SCAN", "program": "our DFT code", "energy_above_hull_meV_per_atom": 0, "magnetic_order": "none"}, "run_times": {"this_property": ["Our DFT code, r²SCAN single point with Bader charges (12 atoms, 288 k-points): 11 s on 16 vCPUs (AMD EPYC)."]}}